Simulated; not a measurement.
{"property": "capture of carriers at a defect's level", "host": "zinc-blende GaAs", "formula": "GaAs", "space_group": "F-43m", "defect": "S on a site of As next to Sn on a site of Ga", "symbol": "S_As–Sn_Ga", "level": "(+1/0)", "series": ["Capture at the levels of S_As–Sn_Ga in zinc-blende GaAs", "Capture at the (+1/0) level of S_As in zinc-blende GaAs, alone and with a neighbouring defect", "Capture at the (+1/0) level of Sn_Ga in zinc-blende GaAs, alone and with a neighbouring defect"], "method": "Every value is calculated by DFT, and not measured, in our plane-wave PAW DFT code. Each is under its method's name: the screened hybrid HSE06; DD-r²SCAN, which is r²SCAN with a share of 1/ε∞ = 0.086 of unscreened exact exchange; the middle-range hybrid HISS; or plain r²SCAN, whose gap is too narrow. The cell has 216 sites, on r²SCAN's lattice, with one mean-value k-point and smooth cutoffs centred on 300 eV (HSE06 and HISS) and 360 eV (DD-r²SCAN and r²SCAN). The defect's runs and the band edges take large frozen cores for As. Each charge's start came from a search of many sites, shapes and spins in r²SCAN and HSE06, on an earlier build. HSE06 relaxed those starts. To find two states that a downhill path joins, one charge's structure is then given the other charge and relaxed. Each method relaxed both states at those spins, and followed each along the line through the minima, with closed shells kept unpolarised. Lower electronic states were searched for at both minima's structures, and not at the other points. The points take a looser SCF tolerance than the default, which moved a test's energy by under 0.2 meV. Where the carrier leaves its orbital on the defect, the difference of the two curves is extended as a straight line. Levels have Kumagai and Oba's correction (Phys. Rev. B 89, 195205), and count from that method's own band edges. The ions beyond the cell are added, as a second vibration that a point charge displaces, to the relaxation energies, Huang–Rhys factors, light, barriers and cross-sections. Cross-sections follow Alkauskas, Yan and Van de Walle (Phys. Rev. B 90, 075202), on each method's anharmonic curves. All take HSE06's electron–phonon coupling with the bands within 26 meV of the edge, uncorrected for the cell's charge, and a point charge's Sommerfeld factor at HSE06's harmonic mean mass. That analysis is by our own code. There is no spin–orbit coupling, dispersion term, vibrational entropy or narrowing of the gap by vibrations.", "lab_check": {"result": "This kind missed most of the marks that were set before it was compared with measurements. Only its levels passed. The figures are HSE06's, mostly for Si, Ge and GaN, and no gate oxide or silicon nitride was checked.", "levels": "Passed in HSE06 and DD-r²SCAN, and missed in the other two. 55 of 57 were found, and missed by 0.13 eV on average (10% of the gap), and by up to 0.67. DD-r²SCAN's missed by 0.13, HISS's by 0.18 and r²SCAN's by 0.28. Differences within a host missed by 0.14 eV, which is 90% of their mean size, though those over 0.2 eV had the right sign in 93% of pairs. The only three in oxides (Ga₂O₃ and ZnO) were all about 0.4 eV too shallow (34 to 71% of their depth). HSE06's gaps of GaN and AlN are 8% too narrow, and the other hybrids' 5 to 16% too wide. Oxides' gaps may be further off.", "relaxation_energies": "Missed. 20 were too large by 0.17 eV on average (53% of the measured mean), as an offset and not a factor, and the other hybrids' were larger still. In GaN about 0.07 eV of that comes from how the measured ones are defined. Changes within a host were good to 28%, and those over 0.1 eV had the right sign in 96% of pairs. Ten phonon energies were 37% too low, largely as they leave out the ions beyond the cell.", "light": "Missed. All 16 energies were too low, by 0.45 eV on average (17%; DD-r²SCAN's missed by 12% and HISS's by 11%) and by up to 1.3 in ZnO, though changes over 0.2 eV within a host all had the right sign. Ten widths in GaN were within 11% on average, but their order was unreliable.", "cross_sections": "Missed badly. 30 of 44 got a value. The 16 that release under three times their relaxation energy were off by a median factor of 10, and by up to 10⁵. The other 14 were off by a median factor of about 6,000, and by up to 10¹⁰ or more, nearly all too low, as were all 7 at attractive centres.", "barriers": "Missed. The cross-sections' own had a value for only 11, which missed by 0.02 eV on average, or as much as their size. Of the 16 classical barriers on the curves, 8 were under 0.1 eV, and the rest were 0.12 to 2.3 eV. So a high barrier or a small cross-section here doesn't show that the real capture is slow."}, "known_error": "A random sample, of 69 levels of 25 defects, was repeated in HSE06 in a cell about twice as large, at one k-point. In gaps over 2 eV the levels moved by 0.3% of the gap on average, the relaxation energies by 1.5% of their mean and the barriers by 5% of theirs. In narrower gaps those were 1.3%, 7% and 27%, the last mostly in a few cases. Cross-sections typically moved under twofold, but at worst by over 10⁵ (in Ge). By the later, fuller set of those repeats, about one in nine distances between the minima, and one in seven Huang–Rhys factors, moved by 10% or more. Searching 26 crossings in all coordinates changed their barriers by about 20% of their mean, and lowered 5 by over 0.1 eV. In a small cell, VASP's HSE06 repeated 172 sums of the two relaxation energies to 0.3% of their mean in the wider gaps, and to 0.5% in the narrower. In one more it ended in another electronic state, and was 55% higher. A barrier that rests on an extended curve is rough. Searching 61 defects again, with three times the random moves, found a lower state at 7 of their 183 stable charges (4%).", "definitions": "Q is the mass-weighted distance along the straight line from the higher charge's minimum (x = 0) to the lower's (x = 1). A charge's relaxation energy is its energy at the other's structure above its own minimum. Its phonon energy is from the cell's curvature along Q about that minimum, and its Huang–Rhys factor counts the phonons in its relaxation. A barrier on the curves is the least classical energy at which the two states meet, with the carrier at its band's edge. Tunnelling or a crossing off the line can make a real activation energy far lower, and a repulsive centre's field adds to it. Marcus's is (released − λ)²/4λ, for the mean relaxation energy λ, where the two are within twofold. A capture is inverted if it releases more than the final charge's relaxation energy. Light's energies are vertical ones, between the level and that band's edge. They're given where they lie in the gap and both charges keep the carrier on the defect, and don't show that it glows. A width is at half height, for a Gaussian. It takes one vibration along the line for all those in the cell, and so is narrower than they would give wherever soft and stiff ones both take part. A cross-section is for direct capture by many phonons alone, into one final structure, and is the coefficient over √(3kT/m), with the density-of-states mass. It leaves out capture through excited or hydrogen-like states, other vibrations, Auger capture and light, so a real one can be far larger. The carrier is taken to be in its band, though many oxides trap holes by themselves. A host's atom between the sites, with an empty site beside it, has sometimes just swung aside by about 1 Å, with its bonds whole. A small v is a vacancy.", "notes_with_values_in_HSE06_unless_they_name_another_method": ["Some of these results are doubtful; see the notes after them."], "band_gap_eV": {"HSE06": 1.35, "DD-r²SCAN": 1.35, "HISS": 1.72, "r²SCAN": 0.96}, "level_above_valence_band_eV": {"HSE06": 0.84, "DD-r²SCAN": 0.87, "HISS": 1.04, "r²SCAN": 0.67}, "distance_between_the_minima_u½Å": {"HSE06": 5.09, "DD-r²SCAN": 4.75, "HISS": 4.66, "r²SCAN": 4.78}, "longest_move_of_an_atom_Å": {"HSE06": 0.6, "DD-r²SCAN": 0.55, "HISS": 0.55, "r²SCAN": 0.55}, "part_of_each_relaxation_energy_from_ions_beyond_the_cell_eV": 0.01, "states": [{"charge": 1, "net_spin_μB": 1, "structure_in_HSE06": "One Sn lies on a 4-fold site of Ga, with 3 As at 2.62 to 2.63 Å and 1 S at 2.84 Å. One S lies 0.44 Å from a 4-fold site of As, with 3 Ga at 2.41 Å and 1 Sn at 2.84 Å. Those two atoms are 2.84 Å apart.", "relaxation_energy_eV": {"HSE06": 0.59, "DD-r²SCAN": 0.55, "HISS": 0.6, "r²SCAN": 0.52}, "phonon_energy_meV": {"HSE06": 15, "DD-r²SCAN": 15, "HISS": 16, "r²SCAN": 14}, "Huang_Rhys_factor": {"HSE06": 39.0, "DD-r²SCAN": 36.0, "HISS": 36.0, "r²SCAN": 35.0}}, {"charge": 0, "net_spin_μB": 0, "structure_in_HSE06": "One Sn lies 0.34 Å from a 4-fold site of Ga, with 3 As at 2.67 to 2.68 Å and 1 S at 3.15 Å. One S lies between the sites, with 3 Ga at 2.35 to 2.36 Å. A 4-fold site of As is empty, 2.11 Å from the Sn and 1.04 Å from the S. Those two atoms are 3.15 Å apart.", "relaxation_energy_eV": {"HSE06": 0.46, "DD-r²SCAN": 0.43, "HISS": 0.49, "r²SCAN": 0.38}, "phonon_energy_meV": {"HSE06": 13, "DD-r²SCAN": 13, "HISS": 14, "r²SCAN": 13}, "Huang_Rhys_factor": {"HSE06": 34.0, "DD-r²SCAN": 31.0, "HISS": 34.0, "r²SCAN": 29.0}}], "electron_capture": {"reaction": "S_As–Sn_Ga(+1) + e⁻ → S_As–Sn_Ga(0)", "centre": "attractive", "energy_released_eV": {"HSE06": 0.51, "DD-r²SCAN": 0.47, "HISS": 0.68, "r²SCAN": 0.29}, "barrier_rests_on_an_extended_curve_in": "HSE06, DD-r²SCAN and HISS", "barrier_on_the_curves_eV": {"HSE06": 0.0, "DD-r²SCAN": 0.0, "HISS": 0.03, "r²SCAN": 0.01}, "Marcus's_barrier_eV": {"HSE06": 0.0, "DD-r²SCAN": 0.0, "HISS": 0.01, "r²SCAN": 0.01}, "emitted_light_eV": {"HISS": 0.19}, "absorbed_light_that_frees_the_carrier_eV": {"HSE06": 1.1, "DD-r²SCAN": 1.02, "HISS": 1.28, "r²SCAN": 0.81}, "direct_multiphonon_cross_section_at_300_K_cm²": {"HSE06": 1.9e-13, "DD-r²SCAN": 1.7e-13, "HISS": 7e-14, "r²SCAN": 9.5e-14}, "its_range_among_the_hybrids_in_decades": 0.4, "in_HSE06": {"coupling_eV_per_u½Å": 0.026, "coupling_taken_at": "S_As–Sn_Ga(0)", "Sommerfeld_factor_at_300_K": 3.2, "coefficient_at_300_K_cm³_per_s": 9.2e-06, "cross_section_cm²": {"150 K": 4.7e-13, "450 K": 1.1e-13}, "its_activation_energy_near_300_K_eV": -0.03}}, "hole_capture": {"reaction": "S_As–Sn_Ga(0) + h⁺ → S_As–Sn_Ga(+1)", "centre": "neutral", "energy_released_eV": {"HSE06": 0.84, "DD-r²SCAN": 0.87, "HISS": 1.04, "r²SCAN": 0.67}, "barrier_rests_on_an_extended_curve_in": "HSE06, DD-r²SCAN, HISS and r²SCAN", "barrier_on_the_curves_eV": {"HSE06": 0.03, "DD-r²SCAN": 0.06, "HISS": 0.09, "r²SCAN": 0.01}, "Marcus's_barrier_eV": {"HSE06": 0.05, "DD-r²SCAN": 0.08, "HISS": 0.11, "r²SCAN": 0.03}, "emitted_light_eV": {"HSE06": 0.25, "DD-r²SCAN": 0.33, "HISS": 0.44, "r²SCAN": 0.15}, "its_width_at_0_K_eV": {"HSE06": 0.2, "DD-r²SCAN": 0.2, "HISS": 0.21}, "absorbed_light_that_frees_the_carrier_eV": {"HSE06": 1.3, "DD-r²SCAN": 1.3, "HISS": 1.53}, "direct_multiphonon_cross_section_at_300_K_cm²": {"HSE06": 7.9e-15, "DD-r²SCAN": 3.3e-15, "HISS": 9e-16, "r²SCAN": 1.4e-14}, "its_range_among_the_hybrids_in_decades": 0.9, "in_HSE06": {"coupling_eV_per_u½Å": 0.0099, "coupling_taken_at": "S_As–Sn_Ga(+1)", "Sommerfeld_factor_at_300_K": 1.0, "coefficient_at_300_K_cm³_per_s": 1.2e-07, "cross_section_cm²": {"150 K": 5.3e-15, "450 K": 8e-15}, "its_activation_energy_near_300_K_eV": 0.01}}, "agreement_between_methods": {"the_level_lies": {"in the gap's upper half": "HSE06, DD-r²SCAN, HISS and r²SCAN"}, "the_lower_barrier_on_the_curves_is": {"neither, within 0.05 eV or both too high": "HSE06 and r²SCAN", "the electron's": "DD-r²SCAN and HISS"}, "the_electron's_capture_is": {"inverted": "HSE06, DD-r²SCAN and HISS", "not inverted": "r²SCAN"}, "the_hole's_capture_is": {"inverted": "HSE06, DD-r²SCAN, HISS and r²SCAN"}, "range_of_λ_among_the_hybrids_as_percent_of_its_mean": 11}, "atoms_in_HSE06": {"orbital_that_takes_the_carrier": "By Löwdin's projections at x = 0.4 and one k-point, which can make like atoms differ, it has 36% on Sn1 (mostly s), 16% on S1 (mostly p), 7% on As1 (mostly p), 7% on As2 (mostly p) and 7% on As3 (mostly p), and 8% on the half of the atoms that is furthest from the defect.", "bonds_and_near_distances_that_change_most_Å_from_+1_to_0": ["Sn1–S1 2.836 → 3.152", "Ga3–S1 2.409 → 2.358", "Ga2–S1 2.406 → 2.355", "As3–Sn1 2.627 → 2.678", "Ga1–S1 2.406 → 2.355", "As2–Sn1 2.622 → 2.671"], "columns": "atom | place at x = 0, in Å from the defect's middle | move to x = 1, in Å | moments at x = 0 and 1, in μB | Bader charges likewise", "nearest_atoms": ["Sn1 | -0.81 0.81 0.83 | 0.16 -0.16 -0.16 | 0.29 0.00 | 0.80 0.65", "S1 | 0.81 -0.81 -0.83 | 0.34 -0.34 -0.34 | 0.18 0.00 | -0.98 -1.02", "Ga1 | -0.83 -2.06 -2.07 | 0.01 -0.01 -0.01 | 0.01 0.00 | 0.91 0.92", "Ga2 | 2.06 0.83 -2.07 | 0.01 -0.01 -0.01 | 0.01 0.00 | 0.91 0.92", "Ga3 | 2.06 -2.06 0.82 | 0.01 -0.01 -0.01 | 0.01 0.00 | 0.91 0.92", "As1 | 0.61 2.38 2.37 | -0.08 -0.02 -0.02 | 0.09 0.00 | -0.79 -0.83", "As2 | -2.38 -0.61 2.37 | 0.02 0.08 -0.03 | 0.09 0.00 | -0.79 -0.83", "As3 | -2.37 2.37 -0.61 | 0.02 -0.03 0.08 | 0.08 0.00 | -0.80 -0.83"]}, "curves_in_HSE06": {"columns": "x | Q in u½Å | the cell's energy in eV above its own minimum, of S_As–Sn_Ga(+1) | of S_As–Sn_Ga(0). Brackets mark a point that the curve leaves out, as one charge's electrons are changing their state there or before it, and a dash one that wasn't obtained.", "points": ["-1.94 | -9.90 | 2.425 | –", "-1.44 | -7.33 | 1.249 | –", "-0.93 | -4.76 | 0.555 | (1.318)", "-0.46 | -2.34 | 0.147 | (0.857)", "0.00 | 0.00 | 0.000 | 0.447", "0.20 | 1.02 | 0.027 | 0.295", "0.40 | 2.04 | 0.104 | 0.170", "0.60 | 3.06 | 0.225 | 0.078", "0.80 | 4.08 | 0.384 | 0.020", "1.00 | 5.09 | 0.576 | 0.000", "1.50 | 7.66 | (1.139) | 0.163", "1.94 | 9.87 | – | 0.654", "2.31 | 11.78 | – | 1.423", "2.71 | 13.78 | – | 2.595"]}, "host_crystal": {"primitive_cell_Å": ["2.8340 -2.8341 0.0000", "-2.8340 0.0000 -2.8340", "2.8340 2.8341 0.0000"], "supercell_matrix": [[3, 6, 3], [3, 0, 3], [3, 0, -3]], "nearest_image_Å": 17, "means_over_directions_in_r²SCAN": {"optical_permittivity": 11.67, "static_permittivity": 13.6, "mean_longitudinal_optical_phonon_meV": 36}, "masses_of_one_band_and_valley_in_HSE06": {"electron": {"density_of_states": 0.061, "harmonic_mean": 0.061}, "hole": {"density_of_states": 0.58, "harmonic_mean": 0.13}}}, "notes_on_the_results": {"notes_with_values_in_HSE06_unless_they_name_another_method": ["S_As–Sn_Ga(+1) is never the lowest charge (a negative U), by at least 0.03 eV: +2 and 0 are equal at 0.87 eV from the valence band's edge.", "In S_As–Sn_Ga(0), S has left its site.", "In the search for starts this pair at +1 lay above its separated parts at every Fermi level, so there it isn't bound, and would last only while they can't move.", "In this host bonds that should be equal can come out slightly unequal. "]}, "run_times": ["HSE06 relaxation and search for lower electronic states in our DFT code, 3 runs (216 atoms): 31 to 33 s each on one H100.", "HSE06 in our DFT code: both charges' relaxations, the points of both curves, and the searches for lower electronic states (216 atoms): 250 s on one H100.", "HSE06 relaxation of the perfect supercell, and band edges in the primitive cell, in our DFT code (216 atoms): 13 s on one H200.", "HSE06 electron–phonon couplings with the band edges in our DFT code (216 atoms): 180 s on one H100.", "DD-r²SCAN in our DFT code: both charges' relaxations, the points of both curves, and the searches for lower electronic states (216 atoms): 317 s on one H100.", "DD-r²SCAN relaxation of the perfect supercell, and band edges in the primitive cell, in our DFT code (216 atoms): 17 s on one H100.", "HISS in our DFT code: both charges' relaxations, the points of both curves, and the searches for lower electronic states (216 atoms): 295 s on one H100.", "HISS relaxation of the perfect supercell, and band edges in the primitive cell, in our DFT code (216 atoms): 24 s on one H100.", "r²SCAN in our DFT code: both charges' relaxations, the points of both curves, and the searches for lower electronic states (216 atoms): 2,136 s on 32 vCPUs (Intel Xeon 6975P-C).", "r²SCAN relaxation of the perfect supercell, and band edges in the primitive cell, in our DFT code (216 atoms): 34 s on 32 vCPUs (AMD EPYC)."]}